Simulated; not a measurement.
{"formula": "Co4Pt5", "space_group": "I4/mmm", "property": "plasma frequency and Fermi velocity", "method": {"name": "r²SCAN", "program": "The DFT code and BoltzTraP2 26.3.1", "known_error": "In our tests on 28 metals, its plasma frequencies missed the measured ones by 13% in the median and were mostly too high, most of all in the magnets Fe and FeSn, at 1.7 and 2.6 times the measured."}, "notes": ["BoltzTraP2 interpolated the bands from 1170 irreducible k-points. The sums over the Fermi surface are at 300 K, without spin–orbit coupling. The plasma frequency is Drude's, unscreened. All electrons are taken to have one mean free path λ, which isn't calculated. Correlations that make electrons heavier are left out.", "These are the figures of the magnetic order that is given, and can change much with that order.", "The remaining notes are on the crystal's structure and ground state.", "r²SCAN puts the magnetic metals Cr, Fe and Co too low in energy beside many of their compounds, so one that has been made can seem unstable, most of all where that element is among its competing phases.", "r²SCAN can give a metal moments that are too large, or that the real one lacks, and can choose the wrong order."], "values": {"plasma_frequency_eV": 5.32, "rms_fermi_velocity_1e5_m_per_s": 4.48, "resistivity_times_mean_free_path_1e-16_ohm_m2": 9.82, "lowest_plasma_frequency_eV": 5.02, "highest_plasma_frequency_eV": 5.88, "resistivity_times_mean_free_path_along_best_axis_1e-16_ohm_m2": 7.74, "resistivity_times_mean_free_path_along_worst_axis_1e-16_ohm_m2": 11.3, "spin_polarisation_of_current_percent": 58}, "structure": {"cell": {"a": 7.987, "c": 3.822}, "sites": [["Co", "8i", 0.3517, 0, 0], ["Pt", "2a", 0, 0, 0], ["Pt", "8h", 0.3294, 0.3294, 0]], "relaxed_in": "r²SCAN", "starting_structure": "a calculated one from the Alexandria database"}, "ground_state": {"method": "r²SCAN", "program": "dft", "energy_above_hull_meV_per_atom": 48, "magnetic_order": "ferromagnetic"}, "notes_on_the_results": {"notes": ["The plasma frequency is 5.02 eV in the ab plane and 5.88 along c, with a root mean square of 5.32.", "The resistivity times λ is 11.3 × 10⁻¹⁶ Ω m² in the ab plane and 7.74 along c, with a harmonic mean of 9.82.", "The mean plasma frequency is 4.73 eV for the majority spin and 2.43 eV for the minority spin, which add in squares. In these sums the two spins have 0.22 and 0.51 states per eV and atom, with root-mean-square velocities of 7.22 and 2.45 × 10⁵ m/s. With one relaxation time, the current's spin polarisation is 58%, in favour of the majority spin.", "The remaining notes are on the crystal's structure and ground state.", "Another structure of this formula, one from Alexandria in space group I4/mmm too but with its atoms arranged differently, lies 9 meV per atom below the crystal."]}, "run_times": {"this_property": ["r²SCAN single point with band energies, 9 runs (9 atoms, 1,296 k-points, spin-polarised): from 23 s (bands at 78 k-points) to 40 s (bands at 390 k-points) on 16 vCPUs (AMD EPYC), summing to 4.8 min.", "BoltzTraP2, band interpolation and Boltzmann transport, 4 runs (9 atoms): from 28 s (18 bands, 430 irreducible k-points) to 35 s (17 bands, 1,170 irreducible k-points) on 4 vCPUs (AMD EPYC), summing to 2.1 min.", "Together these used 86 vCPU-minutes."]}}